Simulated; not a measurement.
{"formula": "Na2MgHfSe4", "space_group": "P2/m", "property": "orbital make-up of the electronic states", "method": {"name": "r²SCAN, with Löwdin's projections of the states", "program": "our DFT code", "known_error": "In our tests on 61 crystals, our DFT code and VASP agreed within 0.05 eV on a centre and 1 point on a share nine times in ten, but another choice of orbitals often changes a share by 10 to 60% of itself, and typically moves a centre by 0.1 eV, or by 0.3 for an early metal's d and 0.7 for a metal's p."}, "notes": ["Our DFT code projects the states on free atoms' orbitals, made orthogonal by Löwdin's method, and our own script averages over energy, so counts and shares are approximate.", "A shell's centre is the mean energy of the middle 80% of its filled states, over all its element's atoms, and its marks are the means around their 10% and 90% points. Its count includes its share of the bonds, so a formally empty shell has one too.", "Energies are from the valence-band top, and states are counted down to −17 eV. A shell may have gaps between its marks, so its centre is a mean and needn't be a level. Weight in a distant band can pull a mark far out, and the centre too.", "The shares of the highest filled and the lowest empty state are means over any states that are degenerate with them. Those within 0.3 eV can differ, since a flatter band nearby can outweigh that state.", "The rest of the states lies in shells that aren't named, such as most elements' outer s, or in no orbital, as between the atoms. Most metals' empty p shells aren't projected on, so their neighbours' counts and shares take in part of that weight.", "These states are calculated without spin–orbit coupling, which would split Hf 5d and Se 4p.", "The remaining notes are on the crystal's structure and ground state.", "The gap in r²SCAN is typically 20 to 30% too narrow, by our tests.", "With spin–orbit coupling a gap in r²SCAN is usually too narrow, so it needn't be nearer the real one than the gap without."], "structure": {"cell": {"a": 6.803, "b": 3.915, "c": 7.227, "beta": 108.13}, "sites": [["Na", "1a", 0, 0, 0], ["Na", "1e", 0.5, 0.5, 0], ["Mg", "1f", 0, 0.5, 0.5], ["Hf", "1g", 0.5, 0, 0.5], ["Se", "2m", 0.2457, 0, 0.7159], ["Se", "2n", 0.2671, 0.5, 0.279]], "relaxed_in": "r²SCAN", "starting_structure": "a calculated one from the Alexandria database"}, "values": {"filled_shells": {"Hf 5d": {"electrons_per_atom": 2.6, "centre_eV": null, "lower_mark_eV": null, "upper_mark_eV": -1.4}, "Se 4p": {"electrons_per_atom": 5.0, "centre_eV": -2.09, "lower_mark_eV": -3.8, "upper_mark_eV": -0.6}}, "shares_within_0.3_eV_of_the_valence_band_top_percent": {"Se 4p": 97, "Hf 5d": 1, "the rest": 2}, "shares_within_0.3_eV_of_the_conduction_band_bottom_percent": {"Hf 5d": 80, "Se 4p": 10, "the rest": 10}, "shares_of_the_highest_filled_state_percent": {"Se 4p": 98, "the rest": 2}, "shares_of_the_lowest_empty_state_percent": {"Hf 5d": 83, "Se 4p": 6, "the rest": 11}}, "ground_state": {"method": "r²SCAN", "program": "our DFT code", "energy_above_hull_meV_per_atom": 10, "magnetic_order": "none"}, "notes_on_the_results": {"notes": ["Part of Hf 5d lies far down, among the s bands, which pull its lower mark down to −10.4 eV, and can pull its centre too, which comes out at −3.39 eV, so neither is given as a value."]}, "run_times": {"this_property": ["Our DFT code, r²SCAN single point with density of states (8 atoms, 112 k-points, 1,008-point k-mesh for the density of states): 41 s on 16 vCPUs (Intel Xeon)."]}}